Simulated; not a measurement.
{"material": "amorphous Ga₉₀Hf₁₀ oxide", "family": "amorphous oxide semiconductors", "design": {"base": "Ga", "second": "Hf", "second_percent": 10, "third": null, "third_percent": 0, "fourth": null, "fourth_percent": 0}, "nominal_atomic_percent": {"Ga": 35.29, "Hf": 3.92, "O": 60.78}, "method": "One cell of this glass, which learned potentials quenched from the melt and DFT then relaxed. One cell's values scatter about the glass's. Springs kept the hot anions from pairing. So fast a quench leaves more disorder than a real glass has, and the composition may really crystallise or unmix. VASP then calculated the cells in r²SCAN+rVV10 at one k-point, without spin. A cell counts as relaxed if no force is over 0.15 eV/Å. A learned potential proposes how the ions follow a strain or a field, and directions in which it slides are pinned. That can leave one cell's modulus a fifth too high. The moduli are Voigt's averages, an upper bound. Neighbours are counted within 1.32 times the cation's usual distance to its three nearest anions, and their means are over the cations. The mean bond length averages each kind of bond's median. The formation energy is from the elements' crystals and molecules, whose runs had their own cutoff and k-meshes, with no correction. The electrons' responses are plain r²SCAN's. The spectrum is of independent electrons on a finer mesh, with the empty bands raised by HSE06's shift. Tauc's line is fitted where α is 30,000 to 200,000 per cm, and no gap is given where it ends well below the cells' lowest transitions. The index is at 633 nm, from ε∞ in a finite field, with that spectrum's dispersion.", "check_against_measurements": {"summary": "Against measurements on dense films and bulk glasses of oxides and oxynitrides, this method's mean error, and its root-mean-square error in a change, were: density 1% low and 5% (45 cases); Young's modulus 18% low and 21% (29 cases); index 1% high and 3% (34 cases); dielectric constant κ 3% low and 37% (76 cases); Tauc gap 13% low and 23% (31 cases, and 1 with no value). Over amorphous materials of all sorts, they were 1% high and 2% for 50 bond lengths, and 1% high and 13% for 53 coordination numbers. No formation energy or thermal conductivity was compared.", "properties": {"density": {"bar": "met", "least_change_taken_as_resolved": "12%"}, "Young's modulus": {"bar": "missed, with an error in a change of 21% (23% among films), against a bar of 11% and 64% for predicting no change", "least_change_taken_as_resolved": "26%"}, "refractive index": {"bar": "missed, with an error in a change of 4.1% among films, against a bar of 3.5% and 19% for predicting no change", "least_change_taken_as_resolved": "7%"}, "dielectric constant κ": {"bar": "missed, with an error in a change of 37% (45% among films), against a bar of 15% and 90% for predicting no change", "least_change_taken_as_resolved": "57%"}, "mean bond length": {"bar": "missed, with an error in a change of 2.7% among films, against a bar of 2% and 22% for predicting no change", "least_change_taken_as_resolved": "4%"}, "mean coordination number": {"bar": "missed, with an error in a change of 13% (15% among films), against a bar of 10% and 69% for predicting no change", "least_change_taken_as_resolved": "17%"}}}, "atoms_in_the_cell": {"Ga": 36, "Hf": 4, "O": 62}, "density_g_per_cm3": 5.712, "youngs_modulus_gpa": 123.597, "mean_coordination": 4.825, "mean_bond_length_angstrom": 1.925, "formation_energy_ev_per_atom": -2.191, "bulk_modulus_gpa": 106.696, "shear_modulus_gpa": 47.285, "failures": [], "structure_from_the_learned_potential": {"cubic_cell_side_angstrom": 10.71, "positions_angstrom": {"Ga": [[3.415, 9.49, 3.741], [8.858, 7.846, 2.799], [4.748, 10.493, 9.496], [9.606, 4.387, 2.263], [0.821, 6.948, 3.038], [6.099, 9.332, 6.869], [9.616, 9.06, 0.167], [6.23, 8.624, 3.812], [2.861, 8.68, 8.432], [0.446, 10.365, 5.611], [5.759, 1.197, 3.536], [7.789, 7.215, 8.849], [0.41, 6.886, 9.218], [7.529, 0.689, 9.272], [6.449, 8.566, 0.553], [7.742, 6.517, 5.581], [0.44, 7.402, 6.138], [6.771, 5.124, 3.291], [5.523, 1.848, 6.594], [2.484, 2.086, 1.751], [7.014, 2.617, 1.046], [10.086, 2.026, 7.591], [9.302, 9.699, 7.984], [1.69, 0.73, 9.603], [4.22, 6.7, 2.323], [9.59, 4.342, 10.022], [3.158, 6.909, 5.53], [10.258, 4.797, 6.676], [8.506, 0.427, 3.196], [7.36, 4.38, 8.114], [2.358, 8.532, 0.596], [2.965, 4.022, 6.425], [7.893, 2.984, 5.371], [4.121, 3.482, 3.634], [9.972, 1.518, 0.209], [5.885, 5.384, 10.375]], "Hf": [[0.739, 10.391, 2.577], [4.483, 2.95, 9.249], [0.768, 2.554, 4.769], [2.374, 5.231, 0.185]], "O": [[3.474, 1.203, 9.825], [8.264, 8.249, 1.058], [6.877, 1.09, 2.022], [2.619, 3.509, 4.617], [3.726, 9.106, 10.252], [10.28, 9.039, 6.533], [6.051, 0.221, 6.086], [7.583, 8.914, 7.975], [5.599, 4.617, 8.691], [4.934, 5.124, 3.155], [7.896, 9.4, 3.483], [0.316, 5.466, 10.36], [1.275, 1.003, 0.75], [9.398, 3.892, 8.226], [6.431, 7.987, 5.595], [7.714, 4.123, 2.078], [7.45, 6.851, 3.576], [10.21, 0.457, 4.192], [4.239, 2.079, 2.414], [9.566, 7.886, 9.288], [5.097, 10.171, 3.763], [2.65, 9.662, 2.094], [9.617, 6.276, 5.557], [10.538, 8.523, 3.28], [9.261, 10.444, 9.783], [1.614, 1.443, 3.244], [1.804, 9.794, 4.528], [9.628, 0.326, 1.662], [0.735, 1.212, 6.486], [0.233, 1.872, 9.269], [0.571, 8.997, 0.818], [3.975, 7.7, 4.039], [0.418, 6.215, 7.564], [5.297, 2.55, 4.757], [7.912, 5.176, 9.897], [6.35, 7.211, 10.0], [8.688, 0.754, 7.642], [2.115, 7.285, 9.737], [1.137, 3.822, 6.54], [6.4, 10.151, 10.344], [1.444, 6.626, 4.726], [4.56, 9.4, 7.92], [3.984, 2.683, 7.259], [2.301, 6.895, 1.828], [7.361, 4.715, 4.958], [2.887, 4.069, 9.45], [5.548, 8.033, 2.065], [8.153, 2.075, 10.358], [2.293, 3.892, 1.573], [5.633, 3.499, 0.253], [5.814, 1.295, 8.725], [4.311, 5.929, 0.573], [10.399, 3.644, 3.634], [9.629, 3.04, 5.962], [7.618, 1.594, 4.289], [10.019, 3.345, 0.792], [1.466, 9.889, 8.721], [3.948, 5.504, 6.254], [7.669, 6.084, 7.408], [9.977, 6.196, 2.33], [2.3, 8.004, 6.763], [7.013, 2.951, 6.997]]}}, "structure_relaxed_by_dft": {"cubic_cell_side_angstrom": 10.702, "positions_angstrom": {"Ga": [[3.414, 9.49, 3.746], [8.845, 7.833, 2.795], [4.75, 10.504, 9.492], [9.601, 4.387, 2.262], [0.82, 6.945, 3.033], [6.108, 9.323, 6.871], [9.6, 9.094, 0.207], [6.215, 8.604, 3.81], [2.876, 8.661, 8.431], [0.438, 10.355, 5.606], [5.757, 1.197, 3.522], [7.793, 7.211, 8.858], [0.406, 6.897, 9.225], [7.531, 0.708, 9.239], [6.427, 8.575, 0.541], [7.731, 6.513, 5.578], [0.443, 7.392, 6.127], [6.754, 5.109, 3.293], [5.509, 1.843, 6.591], [2.494, 2.069, 1.728], [7.014, 2.614, 1.04], [10.083, 2.036, 7.573], [9.315, 9.68, 7.998], [1.686, 0.73, 9.587], [4.214, 6.693, 2.315], [9.577, 4.33, 10.023], [3.171, 6.898, 5.53], [10.24, 4.798, 6.666], [8.495, 0.414, 3.188], [7.355, 4.373, 8.109], [2.368, 8.526, 0.598], [2.958, 4.017, 6.444], [7.877, 2.976, 5.365], [4.103, 3.475, 3.623], [9.965, 1.501, 0.193], [5.882, 5.388, 10.364]], "Hf": [[0.747, 10.378, 2.577], [4.472, 2.959, 9.247], [0.769, 2.548, 4.767], [2.364, 5.229, 0.182]], "O": [[3.466, 1.217, 9.857], [8.241, 8.241, 1.052], [6.884, 1.07, 2.004], [2.611, 3.503, 4.627], [3.753, 9.101, 10.259], [10.263, 9.024, 6.524], [6.069, 0.222, 6.083], [7.583, 8.911, 7.98], [5.589, 4.614, 8.677], [4.916, 5.116, 3.144], [7.89, 9.38, 3.495], [0.312, 5.465, 10.368], [1.252, 0.989, 0.746], [9.377, 3.887, 8.223], [6.418, 7.969, 5.602], [7.707, 4.105, 2.081], [7.426, 6.839, 3.568], [10.2, 0.472, 4.182], [4.252, 2.061, 2.408], [9.562, 7.918, 9.287], [5.099, 10.166, 3.77], [2.656, 9.669, 2.091], [9.612, 6.273, 5.534], [10.53, 8.524, 3.292], [9.275, 10.47, 9.785], [1.625, 1.442, 3.239], [1.793, 9.782, 4.519], [9.617, 0.282, 1.648], [0.744, 1.212, 6.48], [0.245, 1.891, 9.248], [0.577, 8.978, 0.828], [3.991, 7.697, 4.04], [0.397, 6.217, 7.571], [5.291, 2.554, 4.756], [7.902, 5.189, 9.908], [6.327, 7.217, 9.98], [8.69, 0.748, 7.629], [2.127, 7.274, 9.732], [1.127, 3.813, 6.555], [6.413, 10.166, 10.323], [1.459, 6.607, 4.718], [4.554, 9.412, 7.908], [3.963, 2.665, 7.264], [2.302, 6.885, 1.827], [7.341, 4.711, 4.967], [2.869, 4.077, 9.426], [5.535, 8.03, 2.054], [8.152, 2.101, 10.329], [2.313, 3.887, 1.578], [5.622, 3.495, 0.249], [5.797, 1.314, 8.709], [4.3, 5.923, 0.558], [10.402, 3.657, 3.638], [9.622, 3.034, 5.944], [7.61, 1.593, 4.271], [10.023, 3.327, 0.802], [1.466, 9.868, 8.718], [3.966, 5.491, 6.26], [7.681, 6.079, 7.407], [9.957, 6.201, 2.324], [2.303, 7.988, 6.763], [7.008, 2.938, 6.998]]}}, "run_times": ["melt and quench on the learned potential PET-MAD-S 1.6 (with VASP's single points, to correct its pressure), 6 runs (102 atoms): 2,341 to 4,854 s each on 16 vCPUs (AMD EPYC).", "r²SCAN+rVV10 relaxation in VASP, 6 runs (102 atoms): 595 to 2,728 s each on 16 vCPUs (AMD EPYC, Intel Xeon).", "r²SCAN response to a field in VASP, 4 runs (102 atoms): 2,086 to 2,915 s each on 16 vCPUs (AMD EPYC).", "r²SCAN+rVV10 force constants in VASP, 4 runs (102 atoms): 1,208 to 1,835 s each on 16 vCPUs (AMD EPYC, Intel Xeon).", "r²SCAN+rVV10 elastic constants in VASP, 6 runs (102 atoms): 1,759 to 3,531 s each on 16 vCPUs (AMD EPYC).", "HSE06 levels in VASP, 4 runs (102 atoms): 253 to 617 s each on 16 vCPUs (AMD EPYC, Intel Xeon).", "r²SCAN optical spectrum in VASP, 4 runs (102 atoms): 2,118 to 3,299 s each on 16 vCPUs (AMD EPYC, Intel Xeon)."]}